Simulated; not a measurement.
{"formula": "Na3Tl3PdO8", "space_group": "R-3m", "property": "effective masses", "method": {"name": "r²SCAN without spin–orbit coupling or phonons, as the bare bands' conductivity masses, averaged over each edge's carriers at 300 K", "program": "The DFT code and BoltzTraP2 26.3.1", "known_error": "In our tests against HSE06 with spin–orbit coupling, r²SCAN's mean masses were 8% off for the electrons of 12 semiconductors and 13% off for the holes of nine, which were mostly too light."}, "notes": ["A carrier's mass is the harmonic mean over directions.", "The distance to the next band is the least at one k-point, among the states within 0.1 eV of the edge.", "Spin–orbit coupling on its heavy atoms can change the masses markedly.", "Values are capped at 50 mₑ. A heavier mass is only rough, and the interpolation's noise can make it far too light.", "The remaining notes are on the crystal's structure and ground state.", "In our tests on compounds of Rh, Ir, Pd, Pt or Au with oxygen or a halogen, the gap in r²SCAN was typically 30 to 50% narrower than HSE06's, which may itself be too wide."], "structure": {"cell": {"a": 6.623, "c": 16.331}, "sites": [["Na", "9d", 0.5, 0, 0.5], ["Tl", "9e", 0.5, 0, 0], ["Pd", "3a", 0, 0, 0], ["O", "6c", 0, 0, 0.2576], ["O", "18h", 0.147, 0.853, 0.0677]], "relaxed_in": "r²SCAN", "starting_structure": "a calculated one from the Alexandria database"}, "values": {"electron_mass_mₑ": 0.43, "electron_masses_by_direction_mₑ": {"in the ab plane": 0.41, "along c": 0.46}, "electron_density_of_states_mass_mₑ": 0.42, "effective_density_of_conduction_states_at_300_K_per_cm3": 6.9e+18, "conduction_bottom_at": "Γ", "distance_to_the_next_conduction_band_eV": 1.29, "hole_mass_mₑ": 2.1, "hole_masses_by_direction_mₑ": {"in the ab plane": 1.4, "along c": "over 50"}, "hole_density_of_states_mass_mₑ": 5.8, "effective_density_of_valence_states_at_300_K_per_cm3": 3.5e+20, "valence_top_at": "Γ", "distance_to_the_next_valence_band_eV": 0.0}, "ground_state": {"method": "r²SCAN", "program": "dft", "energy_above_hull_meV_per_atom": 0, "magnetic_order": "none"}, "notes_on_the_results": {"notes": ["Holes, whose edge lies at Γ: 1.43 mₑ in the ab plane and 73 along c, with a harmonic mean of 2.13. Their density-of-states mass, with all bands and valleys, is 5.84 mₑ. Two bands meet at the edge, to within 5 meV."]}, "run_times": {"this_property": ["r²SCAN single point with band energies (15 atoms, 50 k-points, bands at 40 k-points): 21 s on 4 vCPUs (Intel Xeon).", "r²SCAN single point with band energies, 4 runs (15 atoms, 50 k-points): from 13 s (bands at 110 k-points) to 24 s (bands at 320 k-points) on 16 vCPUs (Intel Xeon), summing to 73 s.", "BoltzTraP2, band interpolation and Boltzmann transport (15 atoms, 7 bands, 279 irreducible k-points): 6 s on 4 vCPUs (Intel Xeon).", "Together these used 21 vCPU-minutes."]}}